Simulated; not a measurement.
{"formula": "WMo2O8", "space_group": "P-3m1", "property": "relaxed structure and formation energy", "method": {"name": "r²SCAN+rVV10", "program": "dft", "known_error": "On layered crystals in our tests, it missed measured formation enthalpies by 0.08 eV per atom and volumes by 1.9% on average. Its competing phases and elements may have used any of our builds. Put on one zero, their energies agreed within 0.13 meV per atom in nine of ten, but about one magnetic run in fifty ended in another state."}, "notes": ["The values with spin–orbit coupling rest on a further run, with no atom moved. All the others leave it out.", "The hull is built from a list of measured and predicted phases of these elements, in the same method. Most of those were relaxed by a learned potential and then loosely by DFT, which in a few left the potential's cell as it was.", "In our tests the cohesive energies of 22 transition metals missed by 0.4 eV per atom on average, and a compound carries its elements' errors in proportion.", "The states at the Fermi level are averaged over about 0.1 eV.", "A label such as O1 counts that element's sites, in the structure's order.", "The formation energy is relative to bcc W, bcc Mo and O₂ molecules.", "Our list of phases has no other structure of this formula, so none was compared."], "values": {"formation_energy_eV_per_atom": -2.069, "energy_above_hull_meV_per_atom": 135, "cohesive_energy_eV_per_atom": 6.0, "band_gap_eV": 0.0, "states_at_fermi_level_per_eV_per_atom": 0.24, "unenhanced_sommerfeld_coefficient_mJ_per_K2_per_mol_of_atoms": 0.56, "density_g_per_cm3": 5.05, "volume_Å3_per_atom": 15.07, "magnetic_order": "none", "list_of_orders": [{"order": "parallel spins", "energy_meV_per_magnetic_atom": -8.2}, {"order": "no moments", "energy_meV_per_magnetic_atom": 0}], "formation_energy_with_spin_orbit_eV_per_atom": -2.066, "band_gap_with_spin_orbit_eV": 0.0, "states_at_fermi_level_with_spin_orbit_per_eV_per_atom": 0.24, "dimensions_of_bonding": 2, "is_polar": false, "nearest_neighbours_Å": {"Mo–O": 1.71, "W–O": 1.93}, "neighbours": {"W": "6 O at 1.93 Å [WO₆ octahedron]", "Mo": "4 O (1 at 1.71 and 3 at 1.81 Å) [MoO₄ tetrahedron, angles 106 to 113°]", "O1": "1 Mo at 1.71 Å", "O2": "1 Mo at 1.81 Å and 1 W at 1.93 Å (Mo–O–W 168°)"}, "shortest_distances_of_other_pairs_Å": {"W–Mo": 3.72}, "lowest_mixture_of_other_formulas": [{"formula": "Mo4O11", "space_group": "P2_1/c", "share_of_atoms": 0.455, "formation_energy_eV_per_atom": -2.121, "structure_is_from": "OQMD"}, {"formula": "WO3", "space_group": "P-1", "share_of_atoms": 0.364, "formation_energy_eV_per_atom": -2.332, "structure_is_from": "the Materials Project"}, {"formula": "MoO2", "space_group": "P2_1/c", "share_of_atoms": 0.182, "formation_energy_eV_per_atom": -2.156, "structure_is_from": "the Materials Project"}], "energy_above_that_mixture_meV_per_atom": 135}, "structure": {"cell": {"a": 5.637, "c": 6.023}, "sites": [["W", "1a", 0, 0, 0], ["Mo", "2d", "1/3", "2/3", 0.2988], ["O", "2d", "1/3", "2/3", 0.5831], ["O", "6i", 0.1619, 0.8381, 0.1824]], "relaxed_in": "r²SCAN+rVV10", "before_relaxation": {"source": "a calculated one from the Open Quantum Materials Database", "space_group": "P-3m1", "cell": {"a": 5.685, "c": 5.807}, "sites": [["W", "1a", 0, 0, 0], ["Mo", "2d", "1/3", "2/3", 0.3079], ["O", "2d", "1/3", "2/3", 0.6064], ["O", "6i", 0.1615, 0.8385, 0.1895]]}}, "notes_on_the_results": {"notes": ["DFT reaches this structure both by itself and after a learned potential has taken the relaxation's first steps. No distortion of lower symmetry was looked for, except any that an order of spins or orbitals brings, so the crystal may be unstable against one.", "Through its 6 O, W shares corners with 6 Mo. Through its 4 O, Mo shares corners with 3 W.", "The strongest bonds, judged by their lengths, form layers, and the shortest contact between those is O–O at 3.15 Å.", "This is the lowest state found from seven collinear starts. The list's distances and energies, per W, are from rougher runs with fewer k-points, on the structure relaxed from parallel spins. With the two compared states relaxed and with the full k-points, the lowest of them loses its moments."]}, "run_times": {"relaxation_and_ground_state": ["The learned potential PET-MAD, first guess at the structure, which DFT may not use (11 atoms): 13 s on 4 vCPUs (AMD EPYC).", "r²SCAN+rVV10 single point, 16 runs: from 3 s (11 atoms, 5×5×5 k-mesh, light settings) to 85 s (22 atoms, 72 k-points, spin-polarised, light settings) on 4 vCPUs, summing to 3.7 min.", "r²SCAN+rVV10 relaxation, 5 runs (11 atoms, spin-polarised): from 22 s (5×5×5 k-mesh, 8 steps) to 38 s (288 k-points, 7 steps) on 4 vCPUs, summing to 2.5 min.", "r²SCAN+rVV10 relaxation, 2 runs (11 atoms, spin-polarised): 3 s (600 k-points, 2 steps) and 5 s (288 k-points, 9 steps) on one H100 GPU.", "r²SCAN+rVV10 relaxation, 3 runs (11 atoms, 2 steps): from 6 s (288 k-points, spin-polarised) to 12 s (600 k-points) on 16 vCPUs (AMD EPYC), summing to 24 s.", "r²SCAN+rVV10 single point with band energies (11 atoms, 336 k-points, bands at 189 k-points): 21 s on 4 vCPUs (Intel Xeon 6975P-C).", "r²SCAN+rVV10 single point with density of states (11 atoms, 5×5×5 k-mesh, 10×10×10 k-mesh for the density of states): 5 s on 16 vCPUs (AMD EPYC).", "r²SCAN+rVV10+SOC single point with density of states (11 atoms, 5×5×5 k-mesh, 10×10×10 k-mesh for the density of states): 9 s on 16 vCPUs (AMD EPYC).", "Together these used 37 vCPU-minutes and 9 s of an H100."]}}